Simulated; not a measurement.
{"formula": "MgCrVS4", "space_group": "Imma", "property": "effective masses", "method": {"name": "r²SCAN without spin–orbit coupling or phonons, as the bare bands' conductivity masses, averaged over each edge's carriers at 300 K", "program": "The DFT code and BoltzTraP2 26.3.1", "known_error": "We have no test on magnets, whose masses depend strongly on the functional."}, "notes": ["A carrier's mass is the harmonic mean over directions.", "The distance to the next band is the least at one k-point, among the states within 0.1 eV of the edge.", "The masses are averaged over magnetic domains.", "A density-of-states mass is that of one band with both spins which would hold as many carriers.", "The moments are held in their order, which a real crystal may have lost at 300 K. Another order, even of nearly the same energy, can halve or double a heavy mass.", "Coordinates of k are in the reciprocal axes of the conventional cell.", "The remaining notes are on the crystal's structure and ground state.", "r²SCAN can choose the wrong magnetic order, or give one to a crystal that really has none."], "caution": "Some of these results are doubtful; see the notes after them.", "values": {"electron_mass_mₑ": 1.3, "electron_masses_by_direction_mₑ": {"along a": 1.1, "along b": 1.4, "along c": 1.5}, "electron_density_of_states_mass_mₑ": 0.89, "effective_density_of_conduction_states_at_300_K_per_cm3": 2.1e+19, "conduction_bottom_at": "Γ", "distance_to_the_next_conduction_band_of_its_spin_eV": 0.43, "distance_to_the_conduction_bottom_of_the_other_spin_eV": 0.79, "hole_mass_mₑ": 1.8, "hole_masses_by_direction_mₑ": {"along a": 0.96, "along c": 2.3, "along b": 5.1}, "hole_density_of_states_mass_mₑ": 3.0, "effective_density_of_valence_states_at_300_K_per_cm3": 1.3e+20, "valence_top_at": "near k = (0.32, 0.3, 0.82)", "distance_to_the_next_valence_band_of_its_spin_eV": 0.07, "distance_to_the_valence_top_of_the_other_spin_eV": 0.75}, "structure": {"cell": {"a": 7.116, "b": 7.211, "c": 10.395}, "sites": [["Mg", "4e", 0, 0.25, 0.6254], ["Cr", "4a", 0, 0, 0], ["V", "4c", 0.25, 0.25, 0.25], ["S", "8h", 0, 0.0186, 0.2335], ["S", "8i", 0.2272, 0.25, 0.0131]], "relaxed_in": "r²SCAN", "starting_structure": "a calculated one from the Alexandria database"}, "ground_state": {"method": "r²SCAN", "program": "dft", "energy_above_hull_meV_per_atom": 31, "magnetic_order": "ferromagnetic"}, "notes_on_the_results": {"notes": ["HSE06 puts the valence top at Γ, so the holes' masses may differ from these.", "The gap of these bands, 0.10 eV, is well under HSE06's, 1.74, but HSE06 can overstate the gaps of such compounds, so either may be the nearer.", "The real crystal may be a metal, without these band edges.", "The remaining notes are on the crystal's structure and ground state.", "The crystal's relaxation began in space group Imm2 with 14 atoms in the primitive cell, and ended within 0.03 Å of the higher symmetry of space group Imma.", "A distortion to a lower symmetry strains the crystal by up to 0.5%, which is averaged out in the structure that is given.", "Calculated moments can open a gap as narrow as this crystal's in one that is really a metal, as r²SCAN's do in TaSe₂, though a real gap may also be wider."]}, "run_times": {"this_property": ["r²SCAN single point with band energies, 6 runs (14 atoms, 144 k-points, spin-polarised): from 26 s (bands at 1 k-point) to 93 s (bands at 320 k-points) on 16 vCPUs (AMD EPYC), summing to 6.1 min.", "BoltzTraP2, band interpolation and Boltzmann transport (14 atoms, 6 bands, 553 irreducible k-points): 8 s on 4 vCPUs (Intel Xeon).", "Together these used 98 vCPU-minutes."]}}